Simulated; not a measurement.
{"formula": "Ac2Rh", "space_group": "R-3m", "property": "optical response and colour of a metal", "method": {"name": "r²SCAN+rVV10", "program": "dft", "known_error": "In our tests on 21 metals, its reflectance near 633 nm missed the measured one by 4 percentage points in the median, but by 19 to 28 in copper, TiN and AuAl₂, and in an earlier test by 38 in VN."}, "notes": ["The spectrum is that of independent particles, without local fields or spin–orbit coupling. The free electrons' damping isn't calculated, but taken as 0.1 eV. The transitions between bands are smeared by 0.1 eV, and their lifetimes, which would smooth peaks and dips, are left out.", "A reflectance is a flat surface's at normal incidence, and the colour is that of its mirror reflection in daylight. They and ε are means over polarisations. The film is free-standing and has that mean ε, and the sunlight is AM1.5G. The sphere is far smaller than the wavelength, and a value for a range is a mean over photon energy. The dip is the lowest clear local minimum from 390 to 750 nm, and its place is only rough.", "These are the figures of the magnetic order that is given, and can change much with that order. The plasma energy and colour can be far off if the moments are false. Local fields would change ε most for light polarised perpendicular to its layers.", "The lowest plasmon is taken as the first energy at which ε₁ rises through zero with an ε₂ under 2, or under 5 if that zero is sharp. The strongest peak of energy loss can lie far higher. Over 8 eV ε₁ often grazes zero, so the plasmon can be many eV wide, and another zero could have counted. Its energy hasn't been tested against measurement."], "caution": "The crystal's structure or ground state is in some doubt; see the notes after the results.", "structure": {"cell": {"a": 4.347, "c": 19.846}, "sites": [["Ac", "6c", 0, 0, 0.254], ["Rh", "3a", 0, 0, 0]], "relaxed_in": "r²SCAN+rVV10", "starting_structure": "a guess, made by putting other elements into another crystal's structure, and relaxing or resizing it with learned potentials"}, "values": {"unscreened_plasma_energy_of_free_electrons_eV": 3.64, "least_unscreened_plasma_energy_over_polarisations_eV": 3.26, "polarisation_of_plasmon_and_onset": "across c", "lowest_plasmon_eV": 10.95, "interband_onset_eV": null, "reflectance_percent": {"450 nm": 52, "550 nm": 46, "633 nm": 54, "650 nm": 54}, "permittivity_at_633_nm": {"ε1": -0.67, "ε2": 18}, "dip_in_reflectance": {"wavelength_nm": 540, "reflectance_percent": 46}, "interband_ε2": {"0.5 eV": 45, "0.75 eV": 23, "1 eV": 23, "1.25 eV": 19, "1.5 eV": 18, "2 eV": 17, "3 eV": 13, "5 eV": 3.8}, "plasmonic_quality_−ε1/ε2_at_633_nm": 0.04, "colour_CIELAB": {"L*": 75, "a*": 6, "b*": -3, "C*": 7}, "sunlight_absorbed_by_an_opaque_piece_percent": 46, "daylight_through_a_10_nm_film_percent": 29, "width_of_hyperbolic_range_eV": 0.0, "absorption_of_a_small_sphere_in_water_um2_per_um3": {"400 to 700 nm": 16, "700 to 1350 nm": 6.4}, "mean_interband_ε2_from_800_to_2500_nm": 23}, "ground_state": {"method": "r²SCAN+rVV10", "program": "dft", "energy_above_hull_meV_per_atom": 0, "magnetic_order": "ferromagnetic", "kind_of_order_is_decided_in_this_method": false}, "notes_on_the_results": {"notes": ["The free electrons' plasma energy is 3.64 eV (3.8 across c and 3.3 along c). The plasmon is given for light polarised across c, where the crystal conducts best. That polarisation's ε₁ first rises through zero at 1.25 eV, but with an ε₂ of 20 that is too damped to count as a plasmon. The lowest zero that is sharp, or has little loss, is the plasmon at 10.95 eV.", "For light polarised across c, the ε₂ of the transitions between bands is already over 1 at 0.3 eV, the lowest energy that is looked at, so no onset is given. A clear window, in which it stays under 1 just above the plasmon, is looked for only where the plasmon lies under 5 eV.", "At 633 nm, by axis, ε is −4.0 + 17i across c and 6.0 + 21i along c. Depending on the polarisation, it reflects 56% across c and 51% along c, a contrast of 5 points.", "The absorption of a small sphere of it in water has no strong, clear peak between 0.5 and 5 eV, but rises to 130 μm² per μm³ by 5 eV. The sphere's plasmon needs ε₁ near −3.5 and a small ε₂.", "From 0.69 eV to 1.25 eV, ε₁ is negative for one polarisation and positive for another, and that is the widest of several such stretches. But to count as hyperbolic it has to be larger in size than ε₂ in both, and no such range is 0.05 eV wide. Within that stretch it comes nearest at 0.89 eV, where ε is −8.8 + 24i across c and 5.8 + 25i along c.", "The remaining notes are on the crystal's structure and ground state.", "Learned potentials relaxed some other structures of this formula and put them higher, and DFT didn't calculate them, so one may still be lower.", "The magnetic order is undecided, since the lowest states are too close to rank with confidence. DFT often gives a metal weak moments that the real one lacks, so this one's may not be real."]}, "run_times": {"this_property": ["r²SCAN+rVV10 single point with independent-particle optics (3 atoms, 2,048 k-points, 59 empty bands, k·p interpolation between the k-points, spin-polarised): 8.3 min on 16 vCPUs (Intel Xeon)."]}}